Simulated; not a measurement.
{"formula": "Cs2Tl2PtO6", "space_group": "C2/m", "property": "electric field gradients and quadrupole couplings", "method": {"name": "r²SCAN", "program": "dft", "known_error": "In our tests on 74 crystals, 83 quadrupole couplings of various elements lay typically 10% from the measured ones, and within 25% four times in five, though small ones can be far off."}, "notes": ["The gradients are for atoms at rest. Vzz is the tensor's principal value of largest size. A coupling is the size of eQVzz/h, for the isotope's tabulated quadrupole moment Q (Stone, IAEA, INDC(NDS)-0833, 2021). A site's number counts its element's sites in the structure's order.", "Spin–orbit coupling is left out, which can move the gradients at and beside Tl and Pt. In our tests it moved some heavy elements' by next to nothing, and Bi's in Bi₂Se₃ by over half.", "We haven't compared a gradient at Tl with measurement, so the known error doesn't cover it.", "The remaining notes are on the crystal's structure and ground state.", "In our tests on compounds of Rh, Ir, Pd, Pt or Au with oxygen or a halogen, the gap in r²SCAN was typically 30 to 50% narrower than HSE06's, which may itself be too wide."], "values": {"sites": {"Cs": {"Vzz_1e21_V_per_m2": -17.8, "asymmetry": 0.07, "isotope": "133Cs", "quadrupole_coupling_size_MHz": 1.48, "highest_NQR_line_MHz": 0.316}, "Tl": {"Vzz_1e21_V_per_m2": 24.3, "asymmetry": 0.01}, "Pt": {"Vzz_1e21_V_per_m2": null}, "O1": {"Vzz_1e21_V_per_m2": 8.5, "asymmetry": 0.49, "Vzz_axis": "at 15° to its shortest bond (to Pt)", "isotope": "17O", "quadrupole_coupling_size_MHz": 5.26, "highest_NQR_line_MHz": 1.51}, "O2": {"Vzz_1e21_V_per_m2": 8.23, "asymmetry": 0.62, "Vzz_axis": "at 14° to its shortest bond (to Pt)", "isotope": "17O", "quadrupole_coupling_size_MHz": 5.1, "highest_NQR_line_MHz": 1.43}}}, "structure": {"cell": {"a": 5.912, "b": 10.099, "c": 7.042, "beta": 106.56}, "sites": [["Cs", "4g", 0, 0.1684, 0], ["Tl", "4h", 0, 0.3346, 0.5], ["Pt", "2c", 0, 0, 0.5], ["O", "4i", 0.2388, 0, 0.3438], ["O", "8j", 0.2006, 0.1474, 0.6576]], "relaxed_in": "r²SCAN", "starting_structure": "a guess, made by putting other elements into another crystal's structure, and relaxing or resizing it with learned potentials"}, "ground_state": {"method": "r²SCAN", "program": "dft", "energy_above_hull_meV_per_atom": 0, "magnetic_order": "none"}, "notes_on_the_results": {"notes": ["In 10²¹ V/m², Vzz comes out as −2.68 (asymmetry 0.54) at Pt. That isn't given as a value, since it's what is left of large parts that cancel, on which our codes have disagreed.", "By Löwdin's projections, O1's p orbital along the axis of Vzz holds 1.51 electrons, and the two across it 1.68 each on average; O2's p orbital along the axis of Vzz holds 1.50 electrons, and the two across it 1.68 each on average. These counts move charge from anions to cations, so they compare only between sites with like neighbours, and to about 0.03 electron. In our tests an imbalance of under 0.2 electron followed the gradient poorly."]}, "run_times": {"this_property": ["r²SCAN single point with electric field gradients (11 atoms, 192 k-points): 26 s on 4 vCPUs (Intel Xeon).", "r²SCAN single point (11 atoms, 192 k-points): 32 s on 4 vCPUs (Intel Xeon).", "Together these used 3.9 vCPU-minutes."]}}